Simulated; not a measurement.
{"formula": "HfCuSi", "space_group": "P4/nmm", "property": "electric field gradients and quadrupole couplings", "method": {"name": "r²SCAN", "program": "dft", "known_error": "In our tests on 74 crystals, 83 quadrupole couplings of various elements lay typically 10% from the measured ones, and within 25% four times in five, though small ones can be far off."}, "notes": ["The gradients are for atoms at rest. Vzz is the tensor's principal value of largest size. A coupling is the size of eQVzz/h, for the isotope's tabulated quadrupole moment Q (Stone, IAEA, INDC(NDS)-0833, 2021).", "Spin–orbit coupling is left out, which can move the gradients at and beside Hf. In our tests it moved some heavy elements' by next to nothing, and Bi's in Bi₂Se₃ by over half."], "caution": "Some of these results are doubtful; see the notes after them.", "structure": {"origin_choice": 2, "cell": {"a": 3.708, "c": 6.596}, "sites": [["Hf", "2c", 0.25, 0.25, 0.3508], ["Cu", "2a", 0.75, 0.25, 0], ["Si", "2c", 0.25, 0.25, 0.7651]], "relaxed_in": "r²SCAN", "starting_structure": "a calculated one from the Alexandria database"}, "values": {"sites": {"Hf": {"Vzz_1e21_V_per_m2": null}, "Cu": {"Vzz_1e21_V_per_m2": -0.63, "asymmetry": 0.0, "Vzz_axis": "along c", "isotope": "63Cu", "quadrupole_coupling_size_MHz": 3.36, "highest_NQR_line_MHz": 1.68}, "Si": {"Vzz_1e21_V_per_m2": 1.14, "asymmetry": 0.0}}}, "ground_state": {"method": "r²SCAN", "program": "dft", "energy_above_hull_meV_per_atom": 0, "magnetic_order": "none"}, "notes_on_the_results": {"notes": ["In 10²¹ V/m², Vzz comes out as +0.37 (asymmetry 0.00) at Hf. That isn't given as a value, since it changes much with the k-points.", "By Löwdin's projections, Cu's d orbitals hold 9.68 electrons, and dxy + dx²−y² − (dxz + dyz)/2 − dz² is +0.05, with z along the axis of Vzz. These counts move charge from anions to cations, so they compare only between sites with like neighbours, and to about 0.03 electron. A positive imbalance makes Vzz more positive, but uneven p orbitals, which aren't counted, often outweigh it.", "At Si, a coarser mesh of k-points may change the gradient by up to a quarter, or by 0.04 × 10²¹ V/m² where it is small."]}, "run_times": {"this_property": ["r²SCAN single point with electric field gradients (6 atoms, 4,356 k-points): 16 s on 16 vCPUs (AMD EPYC).", "r²SCAN single point with electric field gradients (6 atoms, 2,016 k-points): 24 s on 4 vCPUs (AMD EPYC).", "r²SCAN single point (6 atoms, 968 k-points): 17 s on 4 vCPUs (AMD EPYC).", "Together these used 7.0 vCPU-minutes."]}}